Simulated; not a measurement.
{"material": "A free film of polar orthorhombic (Pca2₁) ZrO2 with (100) faces, 6 layers of cations thick, at its crystal's own lattice, with 2 × (O added as a peroxide) on each face of the cell", "series": ["A free film of polar orthorhombic (Pca2₁) ZrO2 with (100) faces, 6 layers of cations thick, at its crystal's own lattice, with both faces ended alike. What changes is the ending.", "A free film of a compound in the phase polar orthorhombic (Pca2₁) with (100) faces, 6 layers of cations thick, at its crystal's own lattice, with 2 × (O added as a peroxide) on each face of the cell. What changes is the compound.", "A free film of ZrO2 with faces that come from the fluorite cube's {100}, 6 layers of cations thick, at its crystal's own lattice, with 2 × (O added as a peroxide) on each face of the cell. What changes is the phase and its face.", "A free film of polar orthorhombic (Pca2₁) ZrO2 with (100) faces, 6 layers of cations thick, at its crystal's own lattice, with n × (O added as a peroxide) on each face of the cell. What changes is the number n."], "method": "Plane-wave PAW DFT in VASP 6.6.1, with static nuclei and a 600 eV cutoff, on a neutral periodic film of Zr12O28 with 14 Å of vacuum and a dipole correction. It was cut from the crystal's r²SCAN+rVV10 structure (indexed on a cell of 5.273, 5.062 and 5.085 Å at 90.0°, 90.0° and 90.0°), with a face of 5.062 × 5.085 Å at 90.0°. Energies are on a 2×2 k-mesh that is shifted off Γ. Levels are on a 2×2 one with Γ, which can miss a band's edge, and so are HSE06's energies, as differences from r²SCAN+rVV10's. One-shot HSE06 is HSE06's energy and levels on r²SCAN+rVV10's orbitals, without self-consistency. There is no vibrational energy, substrate or electrode. The learned potential PET-MAD, with an electrostatic term of ours, relaxed 399 arrangements of a face on 1 cut of the crystal, with the inside held, and then 44 whole films. With its steps, r²SCAN+rVV10 relaxed 5 structures, and this is the lowest that keeps the phase. The others ended +0.06, +0.07, +0.10 and +0.10 eV from it. No larger cell was searched, and no other phase unless the film fell into it. Every atom was free, with no symmetry. The other functionals' values are single points on that structure and on its crystal's. By our own marks, a film keeps its phase if at most a twentieth of its middle layers' bonds break, as few are new, and as vectors they lie within 0.35 Å of the crystal's on average. A bond that moves by over 1.2 Å counts as broken.", "known_errors": ["We have no measured energy for this sort of ending.", "The crystals' ionisation energies in HSE06, one-shot or self-consistent, against 9 from photoemission on oxides and GaN: 7% off on average (our mark is 10%), and 3 are too large in size; the changes between them are 71% off (mark 50%), and 24 of 27 go the right way. This missed our marks.", "A search with twice the effort, from another seed, found a lower form, by over 0.02 J/m², in 3 of 34 films with an ending or moved ions that keep their phase. The largest gain was 0.09 J/m², or 8% of their mean surface energy.", "The records give the forms so found, but a film with no such start may have missed as much.", "In PBEsol, Quantum ESPRESSO's energies for each area differ from VASP's by 1.1% on average, in 82 of our bare films.", "On average over the 319 of our bare ZrO2 films that had both, one-shot HSE06 differs from self-consistent HSE06 by 0.2% in the energy for each area, +0.05 eV (+0.6%) in the ionisation energy and +0.12 eV (+2.4%) in the gap."], "doubts": ["Some of these results are doubtful; see the notes after them."], "thickness_at_the_crystal's_density_nm": 1.58, "r²SCAN+rVV10_phase": "Of the 42 bonds that its middle has as cut, it has broken 0, and it has made 0 new. As vectors they lie 0.10 Å from the crystal's. The coordination there is 6.6. So it keeps its phase.", "energies": {"about": "The film's energy over that of its crystal and the gases, for the area of its two faces, so it's their mean. The cell takes up 2 O2, as free molecules at 0 K.", "surface_energy_J_per_m2": {"r²SCAN+rVV10": 2.142, "r²SCAN": 2.012, "PBEsol": 1.724, "LDA": 1.63, "one-shot HSE06": 2.021, "HSE06": 2.006, "spread_as_percent_of_the_main_value": 24}, "the_compound's_usual_phase": "monoclinic (P2₁/c)", "the_film's_energy_over_that_phase's_crystal_and_the_gases_meV_per_cation": {"r²SCAN+rVV10": 608.3, "r²SCAN": 588.7, "PBEsol": 513.8, "LDA": 476.4, "one-shot HSE06": 603.6, "HSE06": 599.8}, "its_own_crystal's_part_of_that_meV_per_cation": {"r²SCAN+rVV10": 34.8, "r²SCAN": 50.0, "PBEsol": 52.3, "LDA": 40.1, "one-shot HSE06": 62.4, "HSE06": 62.7}, "coverage": "7.77 × (O added as a peroxide) per nm²", "energy_of_the_change_from_the_bare_film_eV": {"for": "each (O added as a peroxide)", "r²SCAN+rVV10": 0.302, "r²SCAN": 0.407, "PBEsol": 0.215, "LDA": -0.086, "one-shot HSE06": 0.521, "HSE06": 0.508, "methods_agree_on_the_sign": "no"}}, "r²SCAN+rVV10_stress": {"about": "The film's stress beyond its crystal's, as the mean of its two faces. It's positive where a face would shrink, and x is along the cell's first axis.", "surface_stress_N_per_m": {"xx": -1.43, "yy": -1.54, "xy": -2.76}}, "r²SCAN+rVV10_polarisation": {"cations'_mean_shift_against_the_anions_along_x_y_and_the_normal_A": {"in_the_crystal": [0.0, -0.289, 0.0], "in_the_film's_middle": [0.006, -0.248, 0.0]}, "about_that_shift": "The film's is the crystal's, plus the mean change in each middle cation's offset from the centre of the 8 anions that are its nearest in the unstrained crystal.", "that_shift_in_the_middle_along_the_crystal's_as_percent_of_it": 86}, "levels_eV": {"the_top's_vacuum_over_the_bottom's": {"r²SCAN+rVV10": 0.0, "r²SCAN": 0.0, "PBEsol": 0.0, "LDA": 0.0, "HSE06": 0.0}, "about_the_edges": "Against the vacuum beside each face. The film's own edges are its last filled and first empty levels, wherever in the film they lie. The crystal's edges are those of the bulk, placed by the mean potential at the middle layers' cations, so they leave out surface states and confinement.", "the_film's_own_edges": {"r²SCAN+rVV10": {"top": {"ionisation_energy": 7.94, "electron_affinity": 4.57}, "bottom": {"ionisation_energy": 7.94, "electron_affinity": 4.57}, "gap": 3.37}, "one-shot HSE06": {"top": {"ionisation_energy": 8.8, "electron_affinity": 4.09}, "bottom": {"ionisation_energy": 8.8, "electron_affinity": 4.09}, "gap": 4.71}, "HSE06": {"top": {"ionisation_energy": 8.84, "electron_affinity": 4.3}, "bottom": {"ionisation_energy": 8.84, "electron_affinity": 4.3}, "gap": 4.54}}, "the_crystal's_edges": {"r²SCAN+rVV10": {"top": {"ionisation_energy": 9.0, "electron_affinity": 4.62}, "bottom": {"ionisation_energy": 9.0, "electron_affinity": 4.62}, "gap": 4.38}, "one-shot HSE06": {"top": {"ionisation_energy": 9.75, "electron_affinity": 4.14}, "bottom": {"ionisation_energy": 9.75, "electron_affinity": 4.14}, "gap": 5.61}, "HSE06": {"top": {"ionisation_energy": 9.88, "electron_affinity": 4.38}, "bottom": {"ionisation_energy": 9.88, "electron_affinity": 4.38}, "gap": 5.51}}, "change_in_the_crystal's_ionisation_energy_from_the_bare_film_as_the_faces'_mean": {"r²SCAN+rVV10": 1.22, "one-shot HSE06": 1.22, "HSE06": 1.34, "methods_agree_on_the_sign": "yes"}, "a_triplet's_energy_over_this_state_in_r²SCAN+rVV10": "about 3.4. "}, "r²SCAN+rVV10_structure": {"about": "Coordinations are Hoppe's effective ones, with their weighted bond lengths. An anion's charge is Bader's, with its hydrogens'. A face's anions are those down to 1.2 Å under its outer layer of cations.", "space_group_within_0.05_A": "Pc", "its_cut_leaves_two_like_faces": true, "the_crystal": {"coordination": 6.8, "bond_A": 2.148, "bader_charge_e": 2.68, "anions": ["4 O on 3 cations at 2.12 Å, -1.33 e", "4 O on 4 cations at 2.19 Å, -1.35 e"]}, "layers_of_cations_from_the_top": {"coordination": [6.5, 6.3, 6.6, 6.6, 6.3, 6.5], "bond_A": [2.109, 2.134, 2.139, 2.139, 2.134, 2.109], "bader_charge_e": [2.61, 2.68, 2.68, 2.68, 2.68, 2.61]}, "spacings_between_them_A": [2.642, 2.654, 2.65, 2.654, 2.642], "their_changes_from_the_crystal's_percent": [0.2, 0.7, 0.5, 0.7, 0.2], "each_face's_anions_and_any_foreign_ones_inside": {"top": ["1 O on 3 cations at 2.10 Å, -1.32 e", "1 O on 4 cations at 2.23 Å, -1.36 e", "1 O of a peroxide on 1 cation at 2.02 Å, -0.48 e", "3 O of a peroxide on 2 cations at 2.14 Å, -0.69 e"], "bottom": ["1 O on 3 cations at 2.10 Å, -1.32 e", "1 O on 4 cations at 2.23 Å, -1.36 e", "1 O of a peroxide on 1 cation at 2.02 Å, -0.48 e", "3 O of a peroxide on 2 cations at 2.14 Å, -0.69 e"]}, "cell_A": [[5.062, 0.0, 0.0], [0.0, 5.085, 0.0], [0.0, 0.0, 31.0]], "fractional_positions": {"O": "0.1069 0.3745 0.7748; 0.5998 0.0682 0.7509; 0.3888 0.8652 0.7471; 0.9714 0.5268 0.7422; 0.9676 0.0664 0.6866; 0.4648 0.4921 0.6787; 0.4890 0.9936 0.6640; 0.9422 0.5847 0.6537; 0.0612 0.0931 0.6034; 0.5289 0.5038 0.5912; 0.5326 0.0040 0.5801; 0.0572 0.5950 0.5675; 0.9394 0.0981 0.5185; 0.4671 0.5045 0.5050; 0.4671 0.0045 0.4950; 0.9393 0.5981 0.4815; 0.0571 0.0950 0.4325; 0.5324 0.5039 0.4199; 0.5287 0.0037 0.4087; 0.0610 0.5930 0.3966; 0.9419 0.0847 0.3463; 0.4887 0.4935 0.3360; 0.4644 0.9921 0.3213; 0.9673 0.5663 0.3134; 0.9708 0.0264 0.2578; 0.3883 0.3647 0.2529; 0.5992 0.5678 0.2491; 0.1053 0.8732 0.2252", "Zr": "0.2611 0.2369 0.7191; 0.7287 0.7653 0.7081; 0.7391 0.2515 0.6325; 0.2594 0.7512 0.6242; 0.2653 0.2506 0.5475; 0.7351 0.7521 0.5380; 0.7350 0.2520 0.4620; 0.2652 0.7505 0.4525; 0.2592 0.2511 0.3758; 0.7389 0.7513 0.3675; 0.7283 0.2652 0.2919; 0.2608 0.7366 0.2809"}}, "notes_on_the_results": {"doubts": ["The bare film that its change counts from is only metastable, 0.03 J/m² over one that has left the phase, in r²SCAN+rVV10."]}, "run_times": ["a crystal's r²SCAN+rVV10 relaxation in VASP, with steps from PET-MAD, 2 runs (12 atoms): 274 to 1,361 s each on 16 vCPUs (AMD EPYC).", "a search of the faces with the learned potential PET-MAD, 5 runs (36 to 40 atoms): 153 to 238 s each on 16 vCPUs (AMD EPYC, Intel Xeon).", "a film's r²SCAN+rVV10 relaxation in VASP, with steps from PET-MAD, 7 runs (36 to 40 atoms): 477 to 1,897 s each on 16 vCPUs (AMD EPYC).", "relaxations with the learned potential PET-MAD, 3 runs (36 to 40 atoms): 32 to 49 s each on 8 vCPUs (AMD EPYC, Intel Xeon).", "a film's single points in VASP, in r²SCAN+rVV10, r²SCAN, PBEsol and the LDA, with Bader's charges by critic2, 2 runs (36 to 40 atoms): 513 to 701 s each on 16 vCPUs (AMD EPYC, Intel Xeon).", "a film's r²SCAN+rVV10 single point in VASP, as a triplet (40 atoms): 1,347 s on 16 vCPUs (AMD EPYC).", "a film's one-shot HSE06 single point in VASP, after one in r²SCAN+rVV10, 2 runs (36 to 40 atoms): 331 to 451 s each on 16 vCPUs (AMD EPYC).", "a film's HSE06 single point in VASP, after one in r²SCAN+rVV10, 2 runs (36 to 40 atoms): 2,186 to 3,351 s each on 32 vCPUs (AMD EPYC, Intel Xeon).", "a crystal's single points in VASP, in r²SCAN+rVV10, r²SCAN, PBEsol and the LDA, with Bader's charges by critic2 (12 atoms): 202 s on 8 vCPUs (AMD EPYC).", "a crystal's one-shot HSE06 single point in VASP, after one in r²SCAN+rVV10, 3 runs (12 atoms): 118 to 197 s each on 8 vCPUs (AMD EPYC).", "a crystal's HSE06 single point in VASP, after one in r²SCAN+rVV10 (12 atoms): 620 s on 16 vCPUs (AMD EPYC).", "a crystal's single points in VASP, in r²SCAN+rVV10, r²SCAN, PBEsol and the LDA, with Bader's charges by critic2, 2 runs (12 atoms): 179 to 240 s each on 16 vCPUs (AMD EPYC).", "a crystal's HSE06 single point in VASP, after one in r²SCAN+rVV10, 2 runs (12 atoms): 1,148 to 1,197 s each on 32 vCPUs (AMD EPYC).", "a molecule's r²SCAN+rVV10 relaxation in VASP, with steps from PET-MAD, and its single points in the other functionals (2 atoms): 832 s on 16 vCPUs (AMD EPYC)."]}